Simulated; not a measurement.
{"formula": "Ba4Se3Br", "space_group": "I4/mmm", "property": "orbital make-up of the electronic states", "method": {"name": "r²SCAN+rVV10, with Löwdin's projections of the states", "program": "our DFT code", "known_error": "In our tests on 61 crystals, our DFT code and VASP agreed within 0.05 eV on a centre and 1 point on a share nine times in ten, but another choice of orbitals often changes a share by 10 to 60% of itself, and typically moves a centre by 0.1 eV, or by 0.3 for an early metal's d and 0.7 for a metal's p."}, "notes": ["Our DFT code projects the states on free atoms' orbitals, made orthogonal by Löwdin's method, and our own script averages over energy, so counts and shares are approximate.", "A shell's centre is the mean energy of the middle 80% of its filled states, over all its element's atoms, and its marks are the means around their 10% and 90% points. Its count includes its share of the bonds, so a formally empty shell has one too.", "Energies are from the Fermi level, and states are counted down to −17 eV. A shell may have gaps between its marks, so its centre is a mean and needn't be a level. Weight in a distant band can pull a mark far out, and the centre too.", "Densities of states are of both spins, and are converged to about 5%, except beside narrow peaks and in dips. Those at the Fermi level are averaged over about 0.1 eV, so beside a steep edge they take in its tail.", "The rest of the states lies in shells that aren't named, such as most elements' outer s, or in no orbital, as between the atoms. Most metals' empty p shells aren't projected on, so their neighbours' counts and shares take in part of that weight.", "The empty d shell of Ba is projected on for the shares, and not for the counts.", "The d shell of Ba is wide enough to take in part of the neighbours' states, so its weight at the Fermi level can be too high.", "These states are calculated without spin–orbit coupling, which would split Ba 5p, Br 4p and Se 4p."], "structure": {"cell": {"a": 6.577, "c": 13.164}, "sites": [["Ba", "4c", 0, 0.5, 0], ["Ba", "4e", 0, 0, 0.2427], ["Se", "2a", 0, 0, 0], ["Se", "4d", 0, 0.5, 0.25], ["Br", "2b", 0, 0, 0.5]], "relaxed_in": "r²SCAN+rVV10", "starting_structure": "a calculated one from the Alexandria database"}, "values": {"filled_shells": {"Ba 5p": {"electrons_per_atom": 6.0, "centre_eV": -14.79, "lower_mark_eV": -15.3, "upper_mark_eV": -13.9}, "Se 4p": {"electrons_per_atom": 5.4, "centre_eV": -3.69, "lower_mark_eV": -4.3, "upper_mark_eV": -3.2}, "Br 4p": {"electrons_per_atom": 5.7, "centre_eV": -6.39, "lower_mark_eV": -6.7, "upper_mark_eV": -6.1}}, "states_at_the_fermi_level_per_eV_per_atom": 0.27, "mean_states_per_eV_per_atom_in_ranges_from_the_fermi_level": {"−1.5 to 0 eV": 0.083, "−0.3 to 0 eV": 0.25, "0 to 0.3 eV": 0.32, "0 to 1.5 eV": 0.57}, "shares_at_the_fermi_level_percent": {"Ba 5d": 91, "Se 4p": 4, "Br 4p": 1, "the rest": 4}, "states_at_the_fermi_level_per_eV_per_atom_of_its_element": {"Ba 5d": 0.5, "Se 4p": 0.03, "Br 4p": 0.017}}, "ground_state": {"method": "r²SCAN+rVV10", "program": "our DFT code", "energy_above_hull_meV_per_atom": 6, "magnetic_order": "none"}, "notes_on_the_results": {"notes": ["Within 1.5 eV of the Fermi level the density of states, per eV and atom and averaged over about 0.1 eV, is highest (0.78) at the upper end of that range. Unaveraged, it is under 0.002, as in a gap or a very light band, from about −2.83 to −0.73 eV."]}, "run_times": {"this_property": ["Our DFT code, r²SCAN+rVV10 single point with density of states, 2 runs (8 atoms, 6×6×6 k-mesh, 11×11×11 k-mesh for the density of states): 29 to 32 s each on 16 vCPUs (Intel Xeon).", "Of these, the runs added for the analysis of the shells (methods run: r²SCAN+rVV10) used 8.5 vCPU-minutes.", "Of these, the runs added for the analysis of the Fermi level (methods run: r²SCAN+rVV10) used 7.7 vCPU-minutes.", "A calculation may also rest on runs that weren't added for it."]}}